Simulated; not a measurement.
{"formula": "Ba2IrO4", "space_group": "I4/mmm", "property": "Bader charges", "method": {"name": "r²SCAN, with Bader's analysis of the density", "program": "our DFT code", "known_error": "In our tests on over 100 crystals, our DFT code's and VASP's mean charges of an element differed by 0.01 e in the median, and by about 0.3 e at most, in perchlorates, where our DFT code's match a calculation with all the electrons."}, "notes": ["Sites are numbered by element in the order of the structure's list, and are given only where an element's atoms differ by 0.05 e or more.", "A Bader charge is not an oxidation state: in a salt it's usually smaller, and in an alloy it also counts how the atoms share the space.", "Our own script averages the atoms' charges, and gives any maximum of the density on a bond between two like atoms of a non-metal or metalloid to those atoms.", "Electrons between the atoms, as in an electride, count as an atom's unless the density has a maximum there.", "The values leave out spin–orbit coupling.", "The remaining notes are on the crystal's structure and ground state.", "Without a U, r²SCAN can turn an insulating oxide or halide with moments into a metal.", "The magnetic orders were compared without spin–orbit coupling, which is strong on Ir, and can change which is lowest.", "r²SCAN can give a metal moments that are too large, or that the real one lacks, and can choose the wrong order."], "caution": "The crystal's structure or ground state is in some doubt; see the notes after the results.", "values": {"mean_charges_e": {"Ba": 1.55, "Ir": 1.73, "O": -1.21}, "charges_of_unlike_sites_e": {"O1": -1.14, "O2": -1.27}, "mean_basin_volumes_Å3": {"Ba": 22.6, "Ir": 11.8, "O": 12.6}}, "structure": {"cell": {"a": 4.013, "c": 13.364}, "sites": [["Ba", "4e", 0, 0, 0.3547], ["Ir", "2a", 0, 0, 0], ["O", "4c", 0, 0.5, 0], ["O", "4e", 0, 0, 0.1544]], "relaxed_in": "r²SCAN", "starting_structure": "a calculated one from the Materials Project"}, "ground_state": {"method": "r²SCAN", "program": "our DFT code", "energy_above_hull_meV_per_atom": 14, "magnetic_order": "ferromagnetic", "kind_of_order_is_decided_in_this_method": false}, "notes_on_the_results": {"notes": ["The remaining notes are on the crystal's structure and ground state.", "The magnetic order is undecided, since the lowest states are too close to rank with confidence.", "Spin–orbit coupling takes the ground state's largest spin moment from 0.41 to 0.21 μB."]}, "run_times": {"this_property": ["Our DFT code, r²SCAN single point with Bader charges (7 atoms, 800 k-points, spin-polarised): 33 s on 4 vCPUs (AMD EPYC)."]}}